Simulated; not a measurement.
{"material": "amorphous SiO₂/largely crystalline HfO₂ with an oxide layer of 75% Be and 25% Th", "family": "dipole layers between amorphous silica and largely crystalline hafnia", "design": {"dopant": "Be", "codopant": "Th", "share": 25}, "added_cations_1e14_per_cm2": {"Be": 5.44, "Th": 1.81}, "method": "Learned potentials made this structure. NEP89 quenched the two films, and PET-MAD relaxed them, and then, with every mass set to 25 u, melted the middle of the stack at 5000 K, held it at 3200 K for 4.5 ps, cooled it to 1400 K in 9 ps and then to 100 K, and relaxed it. r²SCAN at 500 eV (PAW, Γ point, dipole correction) then relaxed it for up to 12 steps, towards 0.12 eV/Å. Atoms tagged 0 stayed where the potentials put them, and those tagged 2 moved as one body. The undoped stacks' and crystalline oxides' values were calculated beforehand in the DFT code, with the same PAW files. A threshold shift is the vacuum step of a blank, which is the same stack with a layer of HfO₂, less this stack's.", "check_against_measurements": "This method missed its check: for six elements, differences between mean shifts were 0.32 V off, where 0.25 was allowed and predicting no change gives 0.44. That supports a large change's direction, and not its size. The other quantities are unchecked. No measured shift was compared for Be. No measured shift was compared for Th.", "limits": "There is no silicon channel, gate metal or fixed charge, and the layer was put at the interface by hand. The potentials have no explicit long-range electrostatics. PET-MAD's energies favour large dipoles more than r²SCAN's do, so it probably exaggerates differences between layers. The slab's free faces can set its gap. The melt's height is fixed by an assumed volume for each oxide, which the added thickness mostly repeats.", "note": "This is one small glass. Its step scatters from glass to glass by 0.6 to 1.2 V, depending on the layer, so only the mean of many is a prediction. A state's shares are as the DFT code divides it among the atoms, and another division would give other shares.", "zero_of_the_shifts": "The blank only adds HfO₂ to HfO₂, which should shift nothing, yet its vacuum step lies 0.26 ± 0.05 V from that of the stack with no layer, for an unknown cause. So the zero of these shifts is unsure by about that much, and those from the blank were mostly more negative than the measured ones. This layer's mean shift is negative from the blank and positive from the stack with no layer, so the calculation doesn't show which way it moves a threshold.", "threshold_shift_of_all_cells_V": {"mean": -0.109, "standard_error": 0.065, "cells": 127, "mean_from_the_stack_with_no_layer": 0.157}, "r2SCAN": {"vacuum_step_hafnia_less_silica_eV": -1.623, "slab_gap_eV": 3.81, "highest_filled_state_shares": {"O": 0.92, "Si": 0.01, "Hf": 0.04, "Be": 0.03, "Th": 0.0}, "lowest_empty_state_shares": {"O": 0.39, "Si": 0.0, "Hf": 0.6, "Be": 0.0, "Th": 0.0}, "threshold_shift_V": -0.206, "largest_force_left_eV_per_angstrom": 0.2, "dopants": {"Be": {"effective_coordination_number": 3.42, "oxygen_bond_angstrom": 1.589, "share_of_its_oxygens_on_Si": 0.42, "share_of_its_oxygens_on_Hf": 0.68}, "Th": {"effective_coordination_number": 5.27, "oxygen_bond_angstrom": 2.328, "share_of_its_oxygens_on_Si": 0.45, "share_of_its_oxygens_on_Hf": 0.55}}, "Si_O_Si_bridges": 41, "oxygens_on_one_Si": 15, "O_O_bonds": 0}, "structure_from_the_learned_potentials": {"cell_angstrom": [10.5, 10.5, 28.0], "elements": "O O Si O O Si O O O O Si Si O Si O O Si Si Si O Si O O O Si Si O O O O Si Si O O O O Si O O O O O Si O Si Si O Si O O O O Si O O O O O O O O Si O Si Si Si O O Si O O O O O Hf O O O O O O Hf Hf Hf Hf O Hf Hf O O O O O O O Hf O Hf O O O O O O Hf O Hf Hf O O Hf O Hf O O O O O Hf Hf Hf O O Hf O O O Hf O O O Hf Hf O O Hf O O O O Hf Hf O O O O Be O O O Th O Be O O Th Be Be O Be Be O", "tags": "100111001101111001110010100101000110100000010100001100010110011111110101211221212111122111112222212112211222112221221111111122221112212212112222111111111111111111", "positions_angstrom": [[9.909, 5.937, 10.678], [4.109, 6.675, 7.39], [1.584, 4.051, 7.913], [9.72, 7.431, 17.373], [4.651, 5.822, 11.093], [2.158, 3.076, 10.66], [2.352, 7.379, 5.636], [8.678, 5.124, 7.53], [3.158, 1.977, 9.982], [8.762, 3.692, 9.63], [1.629, 8.667, 6.357], [0.416, 6.965, 11.488], [0.945, 0.539, 16.842], [2.052, 8.576, 9.542], [7.552, 0.64, 12.09], [1.655, 8.47, 7.983], [7.398, 9.168, 8.446], [3.574, 0.904, 15.24], [6.554, 10.322, 11.116], [3.758, 7.596, 12.658], [3.836, 0.393, 6.215], [2.869, 3.189, 7.445], [10.248, 7.436, 12.845], [0.127, 3.354, 7.749], [0.31, 3.974, 14.979], [7.943, 5.652, 6.166], [7.91, 9.407, 5.346], [7.557, 2.52, 14.629], [6.96, 10.434, 7.526], [2.725, 10.011, 9.838], [5.672, 6.67, 7.809], [6.789, 10.482, 5.905], [5.194, 10.15, 5.665], [3.223, 7.532, 9.946], [4.789, 1.603, 12.565], [5.534, 3.272, 6.571], [0.663, 1.368, 15.392], [0.074, 8.82, 5.869], [6.182, 8.06, 8.505], [6.534, 6.389, 6.478], [7.602, 4.289, 5.294], [2.514, 9.981, 5.963], [3.943, 3.288, 6.215], [5.302, 0.361, 10.153], [9.007, 8.393, 6.072], [4.668, 3.122, 12.121], [3.984, 0.674, 7.82], [2.973, 6.073, 6.384], [8.116, 2.613, 7.196], [3.692, 1.853, 5.461], [0.75, 2.609, 11.217], [1.883, 4.215, 9.511], [9.042, 3.619, 8.044], [3.614, 4.779, 5.561], [7.008, 1.477, 5.26], [1.855, 6.164, 11.688], [8.846, 6.849, 5.519], [3.119, 3.596, 11.901], [6.829, 6.976, 14.162], [8.65, 8.45, 7.67], [5.913, 5.393, 8.777], [3.84, 0.623, 9.443], [5.694, 9.511, 12.356], [8.81, 4.772, 10.846], [3.344, 6.747, 11.356], [5.856, 5.045, 10.371], [9.42, 2.364, 18.948], [5.597, 3.494, 10.812], [7.038, 2.917, 6.03], [7.534, 9.583, 10.009], [1.665, 5.462, 7.135], [5.141, 4.093, 13.392], [0.516, 6.004, 22.733], [4.486, 6.309, 15.148], [2.652, 4.275, 18.666], [8.156, 7.745, 20.724], [5.436, 0.75, 20.919], [4.14, 7.8, 17.198], [8.201, 2.493, 22.679], [1.448, 9.195, 18.347], [0.511, 2.504, 22.738], [5.426, 9.444, 17.311], [2.75, 7.722, 18.651], [5.369, 6.078, 17.271], [3.792, 4.46, 14.939], [0.509, 9.506, 22.74], [6.908, 4.244, 22.306], [8.133, 7.749, 18.61], [9.33, 6.091, 19.247], [6.75, 9.413, 18.773], [0.212, 2.771, 16.18], [6.898, 5.792, 18.581], [8.156, 4.242, 20.721], [8.2, 9.49, 22.685], [5.435, 4.249, 20.916], [1.658, 7.755, 22.31], [0.186, 0.752, 20.922], [2.363, 0.516, 18.423], [2.906, 7.761, 20.724], [4.139, 2.614, 18.922], [6.215, 9.275, 15.279], [8.156, 0.741, 20.726], [5.435, 7.753, 20.918], [10.046, 4.484, 17.695], [5.381, 2.71, 17.297], [0.184, 7.754, 20.924], [4.32, 2.5, 21.205], [6.907, 7.745, 22.309], [4.114, 5.968, 19.052], [1.823, 4.584, 14.99], [1.656, 0.754, 22.314], [8.205, 5.989, 22.679], [9.572, 2.499, 21.208], [6.997, 2.762, 18.462], [5.759, 2.498, 22.733], [2.952, 9.506, 22.684], [6.807, 7.614, 16.903], [1.564, 2.598, 18.453], [8.296, 4.289, 18.678], [10.291, 9.247, 16.603], [5.129, 8.002, 13.973], [0.219, 2.839, 13.829], [0.81, 8.411, 15.238], [7.939, 0.695, 18.511], [2.907, 4.252, 20.72], [2.957, 6.004, 22.674], [2.954, 2.508, 22.682], [9.574, 5.998, 21.207], [4.099, 10.226, 14.252], [9.241, 9.519, 19.072], [3.95, 9.602, 19.03], [9.57, 9.501, 21.211], [6.905, 0.744, 22.311], [6.137, 0.85, 17.194], [5.763, 5.998, 22.73], [4.324, 6.001, 21.202], [1.542, 6.05, 18.386], [0.186, 4.249, 20.922], [3.833, 4.418, 17.019], [4.37, 2.345, 15.439], [1.661, 4.252, 22.308], [4.319, 9.502, 21.209], [5.758, 9.498, 22.737], [2.906, 0.758, 20.727], [3.612, 0.29, 16.784], [0.771, 8.225, 10.477], [7.406, 7.984, 15.347], [10.098, 0.42, 14.675], [2.136, 1.383, 14.738], [8.635, 0.142, 16.77], [7.541, 4.598, 14.086], [9.546, 4.96, 14.977], [10.419, 6.042, 18.015], [7.305, 5.431, 11.056], [8.81, 8.596, 14.989], [7.894, 0.383, 14.356], [4.724, 0.162, 12.907], [10.198, 8.036, 14.238], [6.193, 4.425, 16.26], [10.371, 3.027, 12.354], [0.074, 2.96, 17.863], [9.05, 3.944, 12.227]]}, "structure_after_r2SCAN": {"cell_angstrom": [10.5, 10.5, 28.0], "elements": "O O Si O O Si O O O O Si Si O Si O O Si Si Si O Si O O O Si Si O O O O Si Si O O O O Si O O O O O Si O Si Si O Si O O O O Si O O O O O O O O Si O Si Si Si O O Si O O O O O Hf O O O O O O Hf Hf Hf Hf O Hf Hf O O O O O O O Hf O Hf O O O O O O Hf O Hf Hf O O Hf O Hf O O O O O Hf Hf Hf O O Hf O O O Hf O O O Hf Hf O O Hf O O O O Hf Hf O O O O Be O O O Th O Be O O Th Be Be O Be Be O", "tags": "100111001101111001110010100101000110100000010100001100010110011111110101211221212111122111112222212112211222112221221111111122221112212212112222111111111111111111", "positions_angstrom": [[9.884, 5.944, 10.507], [4.109, 6.675, 7.39], [1.584, 4.051, 7.913], [9.944, 7.621, 17.055], [4.625, 5.829, 11.047], [2.149, 3.094, 10.64], [2.352, 7.379, 5.636], [8.678, 5.124, 7.53], [3.164, 2.013, 9.972], [8.717, 3.66, 9.617], [1.629, 8.667, 6.357], [0.385, 6.952, 11.36], [1.207, 0.702, 16.429], [2.049, 8.619, 9.53], [7.45, 0.699, 12.021], [1.655, 8.47, 7.983], [7.398, 9.168, 8.446], [3.734, 1.1, 15.003], [6.518, 10.325, 11.043], [3.732, 7.56, 12.658], [3.836, 0.393, 6.215], [2.869, 3.189, 7.445], [10.152, 7.364, 12.696], [0.127, 3.354, 7.749], [0.297, 4.176, 14.991], [7.943, 5.652, 6.166], [7.91, 9.407, 5.346], [7.662, 2.734, 14.48], [6.96, 10.434, 7.526], [2.686, 10.065, 9.84], [5.672, 6.67, 7.809], [6.789, 10.482, 5.905], [5.194, 10.15, 5.665], [3.234, 7.598, 9.945], [4.705, 1.592, 12.452], [5.534, 3.272, 6.571], [0.806, 1.62, 15.0], [0.074, 8.82, 5.869], [6.182, 8.06, 8.505], [6.534, 6.389, 6.478], [7.602, 4.289, 5.294], [2.514, 9.981, 5.963], [3.943, 3.288, 6.215], [5.296, 0.39, 10.077], [9.007, 8.393, 6.072], [4.659, 3.109, 12.009], [3.984, 0.674, 7.82], [2.973, 6.073, 6.384], [8.116, 2.613, 7.196], [3.692, 1.853, 5.461], [0.751, 2.602, 11.191], [1.884, 4.24, 9.505], [9.042, 3.619, 8.044], [3.614, 4.779, 5.561], [7.008, 1.477, 5.26], [1.828, 6.169, 11.602], [8.846, 6.849, 5.519], [3.104, 3.632, 11.892], [6.917, 7.165, 13.9], [8.65, 8.45, 7.67], [5.913, 5.393, 8.777], [3.819, 0.649, 9.426], [5.605, 9.476, 12.191], [8.807, 4.78, 10.776], [3.325, 6.765, 11.323], [5.83, 5.037, 10.348], [9.58, 2.566, 18.615], [5.546, 3.472, 10.682], [7.038, 2.917, 6.03], [7.547, 9.576, 10.002], [1.665, 5.462, 7.135], [5.199, 4.101, 13.218], [0.683, 6.172, 22.361], [4.766, 6.184, 14.933], [2.818, 4.432, 18.303], [8.323, 7.913, 20.353], [5.603, 0.918, 20.548], [4.327, 7.967, 16.761], [8.368, 2.661, 22.307], [1.63, 9.358, 17.965], [0.678, 2.672, 22.366], [5.594, 9.641, 17.022], [2.929, 7.889, 18.259], [5.593, 6.231, 17.034], [3.772, 4.478, 14.701], [0.676, 9.674, 22.368], [7.075, 4.412, 21.934], [8.336, 7.919, 18.259], [9.493, 6.212, 18.868], [6.943, 9.579, 18.44], [0.182, 2.822, 15.997], [7.035, 6.107, 18.459], [8.323, 4.41, 20.349], [8.368, 9.658, 22.313], [5.602, 4.418, 20.544], [1.825, 7.923, 21.939], [0.353, 0.92, 20.55], [2.499, 0.704, 18.086], [3.073, 7.929, 20.352], [4.29, 2.751, 18.617], [6.356, 9.446, 15.008], [8.323, 0.909, 20.354], [5.602, 7.921, 20.546], [10.193, 4.672, 17.276], [5.634, 2.85, 17.092], [0.351, 7.922, 20.552], [4.487, 2.668, 20.834], [7.074, 7.913, 21.937], [4.27, 6.159, 18.685], [1.834, 4.752, 15.079], [1.823, 0.922, 21.942], [8.372, 6.157, 22.308], [9.738, 2.667, 20.836], [7.133, 2.82, 18.391], [5.926, 2.666, 22.361], [3.119, 9.674, 22.312], [7.005, 7.739, 16.582], [1.718, 2.78, 18.112], [8.328, 4.492, 18.218], [10.531, 9.432, 16.242], [5.152, 8.073, 13.891], [0.381, 3.041, 13.771], [0.964, 8.516, 14.868], [8.139, 0.861, 18.202], [3.074, 4.42, 20.348], [3.124, 6.173, 22.303], [3.121, 2.676, 22.31], [9.74, 6.166, 20.835], [4.092, 10.278, 14.128], [9.439, 9.698, 18.733], [4.128, 9.722, 18.68], [9.736, 9.669, 20.839], [7.072, 0.913, 21.939], [6.399, 1.013, 16.834], [5.93, 6.166, 22.358], [4.491, 6.169, 20.83], [1.727, 6.204, 18.032], [0.352, 4.417, 20.55], [4.144, 4.503, 16.731], [4.608, 2.492, 15.21], [1.828, 4.42, 21.937], [4.486, 9.67, 20.837], [5.925, 9.666, 22.365], [3.074, 0.927, 20.355], [3.826, 0.529, 16.558], [0.752, 8.248, 10.424], [7.53, 8.177, 15.036], [10.319, 0.567, 14.3], [2.361, 1.76, 14.499], [8.903, 0.352, 16.468], [7.55, 4.785, 13.877], [9.553, 5.146, 14.75], [10.588, 6.212, 17.666], [7.279, 5.38, 11.081], [8.943, 8.78, 14.731], [8.033, 0.582, 14.235], [4.698, 0.14, 12.762], [10.253, 8.124, 13.996], [6.767, 4.556, 16.439], [10.428, 3.132, 12.316], [0.191, 3.121, 17.592], [9.123, 4.013, 12.168]]}, "run_times": ["melt and quench of 2 cells with the learned potential PET-MAD, 64 runs (162 atoms): 2,350 to 7,315 s each on 4 vCPUs (AMD EPYC, Intel Xeon).", "r²SCAN relaxation, 128 runs (162 atoms): 141 to 1,270 s each on 16 vCPUs (AMD EPYC, Intel Xeon).", "HSE06 single point, 4 runs (162 atoms): 645 to 1,052 s each on 16 vCPUs (AMD EPYC, Intel Xeon)."]}